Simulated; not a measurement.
{"formula": "V2SiO7", "space_group": "P6_3/m", "property": "Bader charges", "method": {"name": "r²SCAN, with Bader's analysis of the density", "program": "our DFT code", "known_error": "In our tests on over 100 crystals, our DFT code's and VASP's mean charges of an element differed by 0.01 e in the median, and by about 0.3 e at most, in perchlorates, where our DFT code's match a calculation with all the electrons."}, "notes": ["Sites are numbered by element in the order of the structure's list, and are given only where an element's atoms differ by 0.05 e or more.", "A Bader charge is not an oxidation state: in a salt it's usually smaller, and in an alloy it also counts how the atoms share the space.", "Our own script averages the atoms' charges, and gives any maximum of the density on a bond between two like atoms of a non-metal or metalloid to those atoms.", "The remaining notes are on the crystal's structure and ground state.", "In our tests on thirteen oxides of pentavalent V, the gap in r²SCAN was from 13% narrower than the measured one to 30% wider, and more often wider."], "values": {"mean_charges_e": {"V": 2.33, "Si": 3.36, "O": -1.15}, "charges_of_unlike_sites_e": {"O1": -1.05, "O2": -1.16}, "mean_basin_volumes_Å3": {"V": 7.7, "Si": 2.5, "O": 15.9}}, "structure": {"cell": {"a": 5.026, "c": 13.419}, "sites": [["V", "4f", "1/3", "2/3", 0.1187], ["Si", "2b", 0, 0, 0], ["O", "2c", "1/3", "2/3", 0.25], ["O", "12i", 0.072, 0.3149, 0.0769]], "relaxed_in": "r²SCAN", "starting_structure": "a calculated one from the Open Quantum Materials Database"}, "ground_state": {"method": "r²SCAN", "program": "our DFT code", "energy_above_hull_meV_per_atom": 50, "magnetic_order": "none"}, "notes_on_the_results": {"notes": ["The basins leave out 12% of the cell, where the density is under 0.001 electrons per bohr³."]}, "run_times": {"this_property": ["Our DFT code, r²SCAN single point with Bader charges (20 atoms, 192 k-points): 37 s on 4 vCPUs (AMD EPYC)."]}}